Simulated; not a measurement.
{"formula": "ScFeAl5", "space_group": "P4/mmm", "property": "relaxed structure and formation energy", "method": {"name": "r²SCAN", "program": "dft", "known_error": "On magnetic metals in our tests, it missed measured formation enthalpies by 0.08 eV per atom and volumes by 2% on average. Its competing phases and elements may have used any of our builds. Put on one zero, their energies agreed within 0.13 meV per atom in nine of ten, but about one magnetic run in fifty ended in another state."}, "notes": ["A learned potential took the relaxation's first steps, and DFT finished it. No distortion of lower symmetry was looked for, except any that an order of spins or orbitals brings, so the crystal may be unstable against one.", "The hull is built from a list of measured and predicted phases of these elements, in the same method. Most of those were relaxed by a learned potential and then loosely by DFT, which in a few left the potential's cell as it was.", "In our tests the cohesive energies of 22 transition metals missed by 0.4 eV per atom on average, and a compound carries its elements' errors in proportion.", "The states at the Fermi level are averaged over about 0.1 eV.", "A label such as Al1 counts that element's sites, in the structure's order.", "The formation energy is relative to hcp Sc (ferromagnetic in r²SCAN, unlike the real metal; the moments lower that metal by about 40 meV per Sc atom), ferromagnetic bcc Fe and fcc Al.", "Our list of phases has no other structure of this formula, so none was compared.", "r²SCAN puts the magnetic metals Cr, Fe and Co too low in energy beside many of their compounds, so one that has been made can seem unstable, most of all where that element is among its competing phases. In our tests, the formation energies of CoSb, Co₂P, Zr₂Co, HfCo₂, FeGe, FeSi and Cr₃Si lay about 0.1 to 0.2 eV per atom above measured ones, but those of Pt's alloys with Cr or Fe (CrPt₃, FePt, FePt₃ and Fe₃Pt) lay about as far below.", "r²SCAN can give a metal moments that are too large, or that the real one lacks, and can choose the wrong order."], "values": {"formation_energy_eV_per_atom": -0.374, "energy_above_hull_meV_per_atom": 15, "cohesive_energy_eV_per_atom": 4.18, "band_gap_eV": 0.0, "states_at_fermi_level_per_eV_per_atom": 0.3, "unenhanced_sommerfeld_coefficient_mJ_per_K2_per_mol_of_atoms": 0.71, "density_g_per_cm3": 3.43, "volume_Å3_per_atom": 16.3, "magnetic_order": "antiferromagnetic", "kind_of_order_is_decided_in_this_method": true, "net_moment_μB_per_formula_unit": 0.0, "dimensions_of_bonding": 3, "is_polar": false, "nearest_neighbours_Å": {"Fe–Al": 2.45, "Al–Al": 2.61, "Sc–Al": 2.9}, "neighbours": {"Sc": "12 Al (8 at 2.90 and 4 at 2.93 Å)", "Fe": "8 Al at 2.45 Å [cube]", "Al1": "8 Al at 2.90 Å and 4 Sc at 2.93 Å [cuboctahedron]", "Al2": "2 Fe at 2.45 Å, 7 Al (1 at 2.61, 2 at 2.90 and 4 at 2.93 Å) and 2 Sc at 2.90 Å"}, "shortest_distances_of_other_pairs_Å": {"Sc–Fe": 3.33}, "lowest_mixture_of_other_formulas": [{"formula": "ScAl3", "space_group": "Pm-3m", "share_of_atoms": 0.482, "formation_energy_eV_per_atom": -0.481, "structure_is_from": "the Materials Project"}, {"formula": "ScFe4Al8", "space_group": "I4/mmm", "share_of_atoms": 0.29, "formation_energy_eV_per_atom": -0.369, "structure_is_from": "the Materials Project"}, {"formula": "Fe4Al13", "space_group": "C2/m", "share_of_atoms": 0.228, "formation_energy_eV_per_atom": -0.221, "structure_is_from": "the Materials Project"}], "energy_above_that_mixture_meV_per_atom": 15}, "structure": {"cell": {"a": 4.14, "c": 6.658}, "sites": [["Sc", "1a", 0, 0, 0], ["Fe", "1b", 0, 0, 0.5], ["Al", "1c", 0.5, 0.5, 0], ["Al", "4i", 0, 0.5, 0.304]], "relaxed_in": "r²SCAN", "before_relaxation": {"source": "a calculated one from the Alexandria database", "space_group": "P4/mmm", "cell": {"a": 4.141, "c": 6.666}, "sites": [["Sc", "1a", 0, 0, 0], ["Fe", "1b", 0, 0, 0.5], ["Al", "1c", 0.5, 0.5, 0], ["Al", "4i", 0, 0.5, 0.3063]]}}, "notes_on_the_results": {"notes": ["The relaxed crystal is itself among the listed phases, one built by analogy."]}, "run_times": {"relaxation_and_ground_state": ["The learned potential PET-OMat, first guess at the structure, which DFT may not use (7 atoms): 9 s on 4 vCPUs (AMD EPYC).", "r²SCAN single point, 18 runs: from 5 s (7 atoms, 294 k-points, light settings) to 24 s (14 atoms, 150 k-points, spin-polarised, light settings) on 4 vCPUs (AMD EPYC), summing to 3.8 min.", "r²SCAN single point, 2 runs (spin-polarised): 9 s (28 atoms, 72 k-points, light settings) and 9 s (14 atoms, 392 k-points) on 16 vCPUs (AMD EPYC).", "r²SCAN relaxation, 9 runs (spin-polarised): from 10 s (7 atoms, 384 k-points, 6 steps) to 23 s (14 atoms, 144 k-points, 6 steps) on 16 vCPUs (AMD EPYC), summing to 2.3 min.", "r²SCAN relaxation (7 atoms, 384 k-points, 4 steps): 11 s on 4 vCPUs (AMD EPYC).", "r²SCAN single point (14 atoms, 144 k-points, spin-polarised, light settings): 32 s on 4 vCPUs (AMD EPYC).", "r²SCAN single point with band energies (14 atoms, 392 k-points, bands at 111 k-points, spin-polarised): 17 s on 16 vCPUs (AMD EPYC).", "Together these used 65 vCPU-minutes."]}}